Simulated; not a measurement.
{"formula": "TlAgRhF6", "space_group": "P312", "property": "Bader charges", "method": {"name": "r²SCAN, with Bader's analysis of the density", "program": "our DFT code", "known_error": "In our tests on over 100 crystals, our DFT code's and VASP's mean charges of an element differed by 0.01 e in the median, and by about 0.3 e at most, in perchlorates, where our DFT code's match a calculation with all the electrons."}, "notes": ["A Bader charge is not an oxidation state: in a salt it's usually smaller, and in an alloy it also counts how the atoms share the space.", "Our own script averages the atoms' charges, and gives any maximum of the density on a bond between two like atoms of a non-metal or metalloid to those atoms.", "The values leave out spin–orbit coupling.", "The remaining notes are on the crystal's structure and ground state.", "The ground state's two gaps alone don't show whether spin–orbit coupling has inverted the bands.", "The magnetic orders were compared without spin–orbit coupling, which is strong on Rh, and can change which is lowest.", "r²SCAN can choose the wrong magnetic order, or give one to a crystal that really has none."], "caution": "The crystal's structure or ground state is in some doubt; see the notes after the results.", "structure": {"cell": {"a": 5.935, "c": 5.302}, "sites": [["Tl", "1a", 0, 0, 0], ["Ag", "1d", "1/3", "2/3", 0.5], ["Rh", "1f", "2/3", "1/3", 0.5], ["F", "6l", 0.3999, 0.0576, 0.7014]], "relaxed_in": "r²SCAN", "starting_structure": "a calculated one from the Alexandria database"}, "values": {"mean_charges_e": {"Tl": 0.97, "Ag": 0.89, "Rh": 1.94, "F": -0.63}, "mean_basin_volumes_Å3": {"Tl": 31.1, "Ag": 20.5, "Rh": 10.9, "F": 15.7}}, "ground_state": {"method": "r²SCAN", "program": "our DFT code", "energy_above_hull_meV_per_atom": 55, "magnetic_order": "antiferromagnetic"}, "notes_on_the_results": {"notes": ["The basins leave out 3% of the cell, where the density is under 0.001 electrons per bohr³.", "The remaining notes are on the crystal's structure and ground state.", "In its magnetic order, a distortion shifts atoms by up to 0.03 Å, which is averaged out in the structure that is given.", "Without a U, the gap in r²SCAN of a compound with moments on an open d shell can be several times too narrow."]}, "run_times": {"this_property": ["Our DFT code, r²SCAN single point with Bader charges (18 atoms, 384 k-points, spin-polarised): 6.0 min on 16 vCPUs (Intel Xeon)."]}}